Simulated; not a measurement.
{"formula": "Tl2Sr2NpO6", "space_group": "C2/m", "property": "effective masses", "method": {"name": "r²SCAN without spin–orbit coupling or phonons, as the bare bands' conductivity masses, averaged over each edge's carriers at 300 K", "program": "The DFT code and BoltzTraP2 26.3.1"}, "notes": ["A carrier's mass is the harmonic mean over directions.", "The distance to the next band is the least at one k-point, among the states within 0.1 eV of the edge.", "A density-of-states mass is that of one band with both spins which would hold as many carriers.", "The moments are held in their order, which a real crystal may have lost at 300 K. Another order, even of nearly the same energy, can halve or double a heavy mass.", "Values are capped at 50 mₑ. A heavier mass is only rough, and the interpolation's noise can make it far too light.", "In reality an actinide's 5f bands are much changed by spin–orbit coupling and by correlation, which are left out, so the figures for any edge that is made of them are only a rough guide.", "Coordinates of k are in the reciprocal axes of the conventional cell.", "The remaining notes are on the crystal's structure and ground state.", "A partly filled 5f shell has several states in r²SCAN, and a calculation can end in one that is up to 0.1 eV per atom above the lowest, with another gap and another ranking of the magnetic orders.", "The ground state's moments on neptunium are the spins alone, without the orbital moments that spin–orbit coupling brings. The real moments on neptunium, and their order, may be quite different, or they may vanish.", "r²SCAN puts the filled 5f levels of neptunium too high and the empty ones too low, so the real gap may be much wider than r²SCAN's, as it was by 1.5 to 2 eV in our tests of three dioxides.", "With spin–orbit coupling a gap in r²SCAN is usually too narrow, so it needn't be nearer the real one than the gap without.", "r²SCAN can choose the wrong magnetic order, or give one to a crystal that really has none."], "caution": "Some of these results are doubtful; see the notes after them.", "structure": {"cell": {"a": 6.358, "b": 10.729, "c": 6.602, "beta": 107.34}, "sites": [["Tl", "4g", 0, 0.1623, 0], ["Sr", "4h", 0, 0.3368, 0.5], ["Np", "2c", 0, 0, 0.5], ["O", "4i", 0.2131, 0, 0.3029], ["O", "8j", 0.193, 0.141, 0.6657]], "relaxed_in": "r²SCAN", "starting_structure": "a calculated one from the Alexandria database"}, "values": {"electron_mass_mₑ": 3.5, "electron_masses_by_direction_mₑ": {"at 7° from [101]": 3.0, "at 10° from [10−1]": 3.4, "along b": 4.5}, "electron_density_of_states_mass_mₑ": 2.9, "effective_density_of_conduction_states_at_300_K_per_cm3": 1.2e+20, "conduction_bottom_at": "zone-boundary point k = (0, 0, 0.5)", "distance_to_the_next_conduction_band_of_its_spin_eV": 0.02, "distance_to_the_conduction_bottom_of_the_other_spin_eV": 0.07, "hole_mass_mₑ": "over 50", "hole_masses_by_direction_mₑ": {"at 14° from c": "over 50", "along b": "over 50", "at 14° from the normal to the bc plane": "over 50"}, "hole_density_of_states_mass_mₑ": 26, "effective_density_of_valence_states_at_300_K_per_cm3": 3.3e+21, "valence_top_at": "zone-boundary point k = (0, 1, 0.5)", "distance_to_the_next_valence_band_of_its_spin_eV": 0.41, "distance_to_the_valence_top_of_the_other_spin_eV": 0.39}, "ground_state": {"method": "r²SCAN", "program": "dft", "energy_above_hull_meV_per_atom": 85, "magnetic_order": "ferromagnetic", "kind_of_order_is_decided_in_this_method": false}, "notes_on_the_results": {"notes": ["The valence band comes within 0.02 eV of its top at the zone-boundary point k = (0, 0, 0.5) too.", "Holes, whose edge lies at the zone-boundary point k = (0, 1, 0.5): 320 mₑ at 14° from c, 1500 along b and 2500 at 14° from the normal to the bc plane, with a harmonic mean of 710. Their band comes within 0.02 eV of that edge at the zone-boundary point k = (0, 0, 0.5), where the gap counts as direct. Their density-of-states mass, that of one band with both spins which would hold as many carriers as all their valleys do, is 25.7 mₑ. At the edge's own wavevector, the next band of its spin lies 0.73 eV lower. Among the states within 0.1 eV of the edge, that vertical distance falls to about 0.41 eV. The other spin's edge lies about 0.39 eV lower.", "HSE06 puts the conduction bottom near k = (0.33, 1, 0), so the electrons' masses may differ from these.", "HSE06 puts the valence top at Γ, so the holes' masses may differ from these.", "The remaining notes are on the crystal's structure and ground state.", "The magnetic order is undecided, since the lowest states are too close to rank with confidence."], "on_the_method": {"known_error": "We have no test on magnets or on bands as narrow as its electrons' and holes', whose masses depend strongly on the functional, and whose real carriers often hop as small polarons."}}, "run_times": {"this_property": ["r²SCAN single point with band energies, 6 runs (11 atoms, 192 k-points, spin-polarised): from 28 s (bands at 1 k-point) to 2.7 min (bands at 320 k-points) on 16 vCPUs (Intel Xeon), summing to 7.2 min.", "BoltzTraP2, band interpolation and Boltzmann transport (11 atoms, 11 bands, 436 irreducible k-points): 10 s on 4 vCPUs (Intel Xeon).", "Together these used 1.9 vCPU-hours."]}}